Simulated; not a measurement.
{"title": "F• breaking the last Ge–Si back bond of (*Si)GeF₃, from the Ge side, on Si₀.₅Ge₀.₅(100)-(2×1), with one F on each dimer atom (after 2 F₂), at site 5", "sort": "a radical's attack on the last back bond", "process": "chemical etching, by neutral molecules or atoms in a vacuum, with no ions, light or solvent", "equation": "(*Si)GeF₃ + F(g) → *Si• + GeF₄(g)", "notation": "A star marks an atom that is bound to the rest of the solid, a dot a dangling bond, and (g) one molecule or atom in the gas.", "surface": "Si₀.₅Ge₀.₅(100)-(2×1), with one F on each dimer atom. It was made from the H-ended face, with F in place of each H. The surface had already been through (*Ge)(*Si)(*SiF)GeF + F₂(g) → (*Ge)(*Si)GeF₂ + *SiF₂. Then came (*Ge)(*Si)GeF₂ + F₂(g) → (*Si)GeF₃ + *GeF. Each earlier step gave the lowest such product that a search found, whatever its barrier.", "molecules": ["F, fluorine atom"], "series": [{"series": "A radical breaks one of a surface atom's bonds (the surface: Si₀.₅Ge₀.₅(100)-(2×1), with one F on each dimer atom; the site: 5; the bond: to *Si (a back bond); the atom's end groups: F₃; the atom's bonds to the solid: 1; the atom that the radical attacks: the reacting one; the earlier steps: 2 × F₂)", "what_changes": "the etchant", "here": "F"}, {"series": "A radical breaks one of a surface atom's bonds (the etchant: F; the atom's end groups: F₃; the atom's bonds to the solid: 1; the atom that the radical attacks: the reacting one; the earlier steps: 2 × F₂; the kind of bond: one to the solid)", "what_changes": "the surface and its site", "here": "Si₀.₅Ge₀.₅(100)-(2×1), with one F on each dimer atom; site 5; (*Si)GeF₃; bond to *Si (a back bond)"}, {"series": "A radical breaks one of a surface atom's bonds (the etchant: F; the surface: Si₀.₅Ge₀.₅(100)-(2×1), with one F on each dimer atom; the site: 5; the atom's end groups at first: F; the atom that the radical attacks: the reacting one; the kind of bond: one to the solid; the earlier steps' gas: F₂)", "what_changes": "the number of earlier steps on that atom, and where an atom has unlike bonds the one that breaks", "here": "2, (*Si)GeF₃, bond to *Si (a back bond)"}, {"series": "A radical breaks one of a surface atom's bonds (the etchant: X; the surface: Si₀.₅Ge₀.₅(100)-(2×1), with one X on each dimer atom; the site: atom 54, (*Si)GeX₃; the bond: to *Si (a back bond); the atom's end groups: X₃; the atom's bonds to the solid: 1; the atom that the radical attacks: the reacting one; the earlier steps: 2 × X₂)", "what_changes": "the halogen X", "here": "F"}], "method": {"slab": "The slab was cut from the bulk crystal, with 7 atomic layers and an H-capped back. The lowest 2 layers and their H are held. For this record DFT relaxed all but the 32 held atoms of the slab's 84 (Ge₂₈Si₂₈H₁₆F₁₂), in a periodic cell of 11.07 by 11.07 Å at 90° (1.22 nm²) that is 25 Å high.", "dft": "Plane-wave PAW DFT, with a cutoff of 570 eV (around which the plane waves fade out), a 2×2 mesh of k-points shifted from Γ by 0.5 and 0.5 of a step, Gaussian smearing of 0.01 eV and a dipole correction. Each gas is one molecule in a box, at the same cutoff. Structures were converged on r²SCAN+rVV10's own forces, to 0.03 eV/Å unless a doubt says otherwise, by our optimiser, in which a learned potential only chooses the next point. Each energy is then a single point with a search for lower electronic states, magnetic ones included. The values in HSE06-D3(BJ), rev-vdW-DF2 and RPBE are such single points on r²SCAN+rVV10's structures, and not those methods' own minima or saddles. RPBE has no dispersion term, so can put a state that dispersion binds, as it does a large adsorbed molecule, far too high.", "search": "Paths were searched with the potential PET-MAD (PET-MAD-S 1.6, learned from r²SCAN without spin), with D3(BJ) added. From 1 choice of reacting atoms it relaxed 95 poses with the bonds half made, tried to climb from 1 of them to saddles, and drove the bonds from 26 other starts, and found 6 paths, repeats included. 3 of the lowest paths were then tried in DFT. A path, or another reaction altogether, may exist. Beside those counts, a second search from 21 new starts, with another learned potential, offered DFT one further path. Paths that begin after some other reaction were refused. The lowest product was also sought by a second search, from new starts. In a further try DFT led the etchant to the bond along 5 open lines, which PET-MAD had helped to choose. On a line, one of the etchant's atoms was held near points 0.2 Å apart while the rest relaxed roughly, and was then let go. Saddles were sought freely from the humps of any line that ended as asked. Of 5 starts, none gave the step's new bonds with no other change, and 5 took the etchant to another atom or bond.", "zero_point_terms": "They are harmonic, from the vibrations of 11 atoms at and around the reacting bonds, with all the others held.", "warnings": "The optimiser's points go through the program's interface for dynamics, which can warn of a trajectory's energy whenever the search jumps to an unrelated structure. A real change of electronic state at a given structure shows against its single point, and is then listed as a doubt."}, "known_errors": ["For five abstractions of H from silanes and germane by H or Br atoms in the gas, whose measured activation energies are 0.03 to 0.22 eV, r²SCAN+rVV10 and HSE06-D3(BJ) gave no barrier, and CCSD(T) on r²SCAN+rVV10's paths was 67% too low, so all missed our mark. The highest step of one atom's removal didn't predict the measured activation energies of eight whole etches of Si and SiO₂, and missed our mark. Three of those, all by halogens or their atoms, had a stage for which no path to a stable product was found, and the other five were off by 0.8 eV on average (about 80%).", "In a random 44 steps with a whole barrier, a harder search from another seed moved that by a mean 0.04 eV (3%), and lowered no highest saddle by over 0.05 eV, but in two it found only a barrier 0.3 or 0.5 eV (5 or 48%) higher. Of eight with a partial or stray path, it lowered one by 1.05 eV (75% of those barriers' mean). Of 11 with no barrier, it gave a saddle in one. ", "Energies are electronic ones, extrapolated to no smearing, with no zero-point, thermal or entropy terms and no spin–orbit coupling. They hold for this slab and coverage, and the slab's size wasn't varied for this case.", "A surface that earlier steps prepared may not be in its lowest form. ", "So the lack of a path doesn't show that this step is hard.", "The earlier steps leave the group in a pit, where its neighbours' new atoms can press on it, and its leaving relieves that strain. "], "doubts": ["Semilocal DFT spreads an unpaired electron too widely, which usually lowers a radical's barriers, and can remove them.", "The alloy is one random arrangement, with each layer half Ge and every dimer Si–Ge, whereas Ge gathers at a real face.", "Some of these results are doubtful; see the notes after them."], "reacting_bonds": {"mechanism_searched": "The radical binds to the reacting Ge atom, and the bond parts. An attack on the bond's other atom is another step.", "where_the_product's_search_began": "directly", "bonds_to_form": ["Ge54–F85"], "bonds_to_break": ["Ge54–Si43"]}, "outcome": "No path for this step was found, so the barrier is unknown. The search ended thus: “It reacted in another way first.” The product is the lowest that a separate search with the potential found, relaxed by DFT.", "values": [{"quantity": "barrier", "definition": "No path was found.", "eV": null}, {"quantity": "reaction energy", "definition": "The energy of the products apart less that of the reactants apart. It's negative where the step releases energy.", "eV": {"r²SCAN+rVV10": -2.61, "HSE06-D3(BJ)": -2.64, "rev-vdW-DF2": -2.95, "RPBE": -3.7}, "agreement": "The slab's 3 methods with dispersion agree on the sign, and span 0.34 eV, or 13% of r²SCAN+rVV10's value. RPBE, without dispersion, has the same sign as r²SCAN+rVV10.", "zero_point_term_to_add_eV": {"r²SCAN+rVV10": 0.03}}], "states": {"about": "All of these are r²SCAN+rVV10's, unless a key names another method. An atom's number is its place in the cell, and a bonded neighbour is any atom within about 1.3 times the sum of the covalent radii, which at a saddle can be a mere contact. Bader's charges are left out where their basins were doubtful, and on a slab with covalent bonds between like atoms, where their signs can mislead. Löwdin's are on another scale, and are too positive by the electrons that their orbitals miss, as their mean shows. Atoms' moments are Hirshfeld's. A slab's gap and edges are those of the whole thin slab at its k-points, surface states and underside included, so they aren't the material's own. Those points omit Γ, so they can overstate even the slab's gap, and serve only to compare states. Where a molecule has no bound empty level, its LUMO is a state of its box. The dipole is the whole cell's, and is positive where its positive end is on top.", "in_order": [{"state": "the surface before the step", "is": "a minimum", "lengths_Å": {"Ge54–Si43": 2.37}, "bonded_neighbours_Å": {"Si43": "Si51 2.35, Si34 2.36, Si35 2.37, Ge54 2.37", "Ge54": "F78 1.70, F81 1.75, F83 1.75, F84 2.28, Si43 2.37"}, "loewdin_charges_e": {"Si43": -0.04, "Ge54": 1.49, "mean of all atoms": 0.04}, "gap_eV": {"r²SCAN+rVV10": 1.66, "HSE06-D3(BJ)": 2.08}, "band_edges_from_the_vacuum_eV": {"r²SCAN+rVV10": {"highest_filled": -7.26, "lowest_empty": -5.6}, "HSE06-D3(BJ)": {"highest_filled": -7.62, "lowest_empty": -5.54}}, "dipole_e_Å": -1.51}, {"state": "the arriving gas", "is": "an atom of F", "bonded_neighbours_Å": {"F85": "none"}, "loewdin_charges_e": {"F85": 0.0, "mean of all atoms": 0.0}, "moments_muB": {"molecule": 1.0, "F85": 1.0}}, {"state": "the surface after the step", "is": "a minimum", "bonded_neighbours_Å": {"Si43": "Si51 2.32, Si35 2.34, Si34 2.35"}, "loewdin_charges_e": {"Si43": 0.06, "mean of all atoms": 0.04}, "moments_muB": {"cell": 1.0, "Si43": 0.52}, "gap_eV": {"r²SCAN+rVV10": 0.89, "HSE06-D3(BJ)": 1.22}, "band_edges_from_the_vacuum_eV": {"r²SCAN+rVV10": {"highest_filled": -6.64, "lowest_empty": -5.75}, "HSE06-D3(BJ)": {"highest_filled": -6.9, "lowest_empty": -5.68}}, "dipole_e_Å": -1.27}, {"state": "the leaving gas", "is": "a molecule of GeF₄", "lengths_Å": {"Ge54–F85": 1.69}, "bonded_neighbours_Å": {"Ge54": "F83 1.69, F78 1.69, F81 1.69, F85 1.69", "F85": "Ge54 1.69"}, "loewdin_charges_e": {"Ge54": 2.04, "F85": -0.45, "mean of all atoms": 0.05}, "homo_lumo_gap_eV": {"r²SCAN+rVV10": 8.29, "HSE06-D3(BJ)": 9.84}}]}, "structures": {"about": "Positions in Å of the reacting groups and the atoms that hold them, with the vacuum along +z. The minima and saddles are r²SCAN+rVV10's. The slab is periodic in its plane, so two bonded atoms may be printed a cell apart.", "the surface before the step": "Si34 5.62 8.33 12.58; Si35 2.70 10.98 12.46; Si43 4.26 9.82 13.82; Si51 5.09 11.59 15.11; Ge54 3.87 8.40 15.68; F78 3.10 8.79 17.15; F81 3.61 6.69 15.43; F83 5.56 8.25 16.14; F84 1.78 8.31 14.79", "the surface after the step": "Si34 5.54 8.32 12.61; Si35 2.75 11.02 12.42; Si43 4.15 9.78 13.81; Si51 4.99 11.48 15.15; F84 2.36 7.89 14.83"}, "notes_on_the_results": {"doubts": ["One of the potential's lowest adsorbed complexes reacted as DFT relaxed it, by this step or another, so there may be a way with no barrier."]}, "run_times": ["r²SCAN+rVV10 relaxation, with the learned potential PET-MAD choosing the steps, 13 runs (80 to 85 atoms): 42 to 4,251 s each on 16 vCPUs (AMD EPYC, Intel Xeon).", "r²SCAN+rVV10 single point, with a search for lower electronic states, 15 runs (80 to 85 atoms): 64 to 2,407 s each on 16 vCPUs (AMD EPYC, AMD EPYC 9755, Intel Xeon, Intel Xeon 6975P-C).", "search for the lowest product with the learned potential PET-MAD and D3(BJ), 3 runs (82 to 85 atoms): 114 to 214 s each on 16 vCPUs (AMD EPYC, Intel Xeon).", "r²SCAN+rVV10 relaxation of a molecule in the DFT code, with the learned potential PET-MAD choosing the steps, 4 runs (1 to 5 atoms): 16 to 26 s each on 8 vCPUs (AMD EPYC).", "r²SCAN+rVV10 single point of a molecule in the DFT code, with a search for lower electronic states, 4 runs (1 to 5 atoms): 15 to 23 s each on 8 vCPUs (AMD EPYC).", "relaxations with the learned potential PET-MAD and D3(BJ) (84 atoms): 142 s on 8 vCPUs (AMD EPYC).", "search for the step's paths with the learned potential PET-MAD and D3(BJ), 2 runs (85 atoms): 1,122 to 2,004 s each on 16 vCPUs (Intel Xeon).", "starts for a second search with the learned potential PET-MAD and D3(BJ), 2 runs (85 atoms): 197 to 241 s each on 8 vCPUs (AMD EPYC).", "searches for saddles and their ends with a learned potential, and not DFT, 2 runs (85 atoms): 86 to 150 s each on one shared H100.", "single points on a second search's paths with the learned potential PET-MAD and D3(BJ), 2 runs (85 atoms): 43 to 132 s each on 4 vCPUs (AMD EPYC, Intel Xeon).", "r²SCAN+rVV10 search for saddles and their ends in the DFT code, with the learned potential PET-MAD choosing the steps, 2 runs (85 atoms): 5,320 to 11,764 s each on 16 vCPUs (Intel Xeon).", "first guesses at the step's saddles with the learned potential PET-MAD and D3(BJ) (85 atoms): 157 s on 16 vCPUs (Intel Xeon).", "relaxations with a learned potential, and not DFT (80 atoms): 6 s on one shared H100.", "checks of the proposed structures with the learned potential PET-MAD and D3(BJ) (85 atoms): 45 s on 8 vCPUs (AMD EPYC).", "rev-vdW-DF2 single point of a molecule in the DFT code, with a search for lower electronic states, 2 runs (1 to 5 atoms): 17 to 19 s each on 8 vCPUs (AMD EPYC, Intel Xeon).", "RPBE single point of a molecule in the DFT code, with a search for lower electronic states, 2 runs (1 to 5 atoms): 8 to 11 s each on 8 vCPUs (AMD EPYC).", "HSE06-D3(BJ) single point of a molecule in the DFT code, with a search for lower electronic states, 2 runs (1 to 5 atoms): 10 to 15 s each on 8 vCPUs (AMD EPYC).", "rev-vdW-DF2 single point, with a search for lower electronic states, 3 runs (80 to 85 atoms): 100 to 286 s each on 16 vCPUs (AMD EPYC, Intel Xeon).", "RPBE single point, with a search for lower electronic states, 3 runs (80 to 85 atoms): 95 to 152 s each on 16 vCPUs (AMD EPYC, Intel Xeon).", "HSE06-D3(BJ) single point, with a search for lower electronic states, 2 runs (80 to 84 atoms): 1,321 to 1,513 s each on 16 vCPUs (Intel Xeon).", "r²SCAN+rVV10 force constants by finite differences in the DFT code, 4 runs (80 to 85 atoms): 1,113 to 2,833 s each on 16 vCPUs (AMD EPYC 9755, Intel Xeon Platinum 8488C).", "r²SCAN+rVV10 force constants by finite differences in the DFT code, 2 runs (1 to 5 atoms): 24 to 125 s each on 8 vCPUs (AMD EPYC, Intel Xeon).", "HSE06-D3(BJ) single point, with a search for lower electronic states (85 atoms): 22 s on one H100.", "search for open lines to the bond with the learned potential PET-MAD and D3(BJ) (85 atoms): 470 s on 16 vCPUs (Intel Xeon).", "r²SCAN+rVV10 search for a direct attack in the DFT code, with the learned potential PET-MAD choosing the steps, 5 runs (85 atoms): 3,261 to 5,619 s each on 16 vCPUs (AMD EPYC, Intel Xeon)."]}